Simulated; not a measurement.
{"formula": "CaAuInAl", "space_group": "Cmc2_1", "property": "electric field gradients and quadrupole couplings", "method": {"name": "r²SCAN", "program": "dft", "known_error": "These runs use's own PAW data, which differ from the ground state's."}, "notes": ["The gradients are for atoms at rest. Vzz is the tensor's principal value of largest size. A coupling is the size of eQVzz/h, for the isotope's tabulated quadrupole moment Q (Stone, IAEA, INDC(NDS)-0833, 2021).", "Spin–orbit coupling is left out, which can move the gradients at and beside Au and In. In our tests it moved some heavy elements' by next to nothing, and Bi's in Bi₂Se₃ by over half."], "caution": "Some of these results are doubtful; see the notes after them.", "structure": {"cell": {"a": 4.487, "b": 10.616, "c": 7.283}, "sites": [["Ca", "4a", 0, 0.076, 0], ["Au", "4a", 0, 0.2105, 0.4796], ["In", "4a", 0, 0.3788, 0.1848], ["Al", "4a", 0, 0.3478, 0.7919]], "relaxed_in": "r²SCAN", "starting_structure": "a calculated one from the Open Quantum Materials Database"}, "values": {"sites": {"Ca": {"Vzz_1e21_V_per_m2": 2.33, "asymmetry": 0.75, "isotope": "43Ca", "quadrupole_coupling_size_MHz": 2.29, "highest_NQR_line_MHz": 0.462}, "Au": {"Vzz_1e21_V_per_m2": 6.91, "asymmetry": 0.94, "Vzz_axis": "at 59° to its shortest bond (to Al)", "isotope": "197Au", "quadrupole_coupling_size_MHz": 91.4, "highest_NQR_line_MHz": 52.0}, "In": {"Vzz_1e21_V_per_m2": -3.71, "asymmetry": 0.62, "isotope": "115In", "quadrupole_coupling_size_MHz": 69.2, "highest_NQR_line_MHz": 11.2}, "Al": {"Vzz_1e21_V_per_m2": 1.83, "asymmetry": 0.31, "isotope": "27Al", "quadrupole_coupling_size_MHz": 6.47, "highest_NQR_line_MHz": 1.91}}}, "ground_state": {"method": "r²SCAN", "program": "dft", "energy_above_hull_meV_per_atom": 44, "magnetic_order": "none"}, "notes_on_the_results": {"notes": ["By Löwdin's projections in the DFT code, Au's d orbitals hold 9.56 electrons, and dxy + dx²−y² − (dxz + dyz)/2 − dz² is +0.01, with z along the axis of Vzz. These counts move charge from anions to cations, so they compare only between sites with like neighbours, and to about 0.03 electron. A positive imbalance makes Vzz more positive, but uneven p orbitals, which aren't counted, often outweigh it.", "The gradient at Au is less sure than the known error says. Those of linear gold(I) were 11 to 38% too small, and those of square-planar gold(III) up to 1.9 mm/s off, most of all where the measured one is near zero.", "At Ca, In and Al, a coarser mesh of k-points may change the gradient by up to a quarter, or by 0.04 × 10²¹ V/m² where it is small.", "Where the asymmetry is near 1, Vzz's sign and axis say little."]}, "run_times": {"this_property": ["r²SCAN single point with electric field gradients (8 atoms, 2,240 k-points): 68 s on 4 vCPUs (Intel Xeon).", "r²SCAN single point with electric field gradients on a coarser k-mesh as a check (8 atoms, 1,080 k-points): 27 s on 4 vCPUs (AMD EPYC).", "r²SCAN single point (8 atoms, 540 k-points): 30 s on 4 vCPUs (AMD EPYC).", "Together these used 8.3 vCPU-minutes."]}}